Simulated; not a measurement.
{"formula": "TlAlGeS3", "space_group": "P2_1/m", "property": "point defect", "of": {"defect": "Ga on Ge's site"}, "method": {"name": "r²SCAN supercell at one k-point, searched from several starting structures in PBEsol, corrected for its size, and set against HSE06's band edges", "program": "VASP 6.6.1, with our DFT code for the band edges and the permittivity, and pydefect 0.10.1 for the correction"}, "notes": ["Charges from +1 to −1 were calculated, in a supercell of 48 atoms whose images lie 10.5 Å apart. There, at one mean-value k-point, away from Γ, VASP relaxed nine defect structures with PBEsol, and then, with r²SCAN, the best at each charge that the defect held. A relaxation stops, often at its first step in the second functional, once it is predicted to gain under 4 meV more in the first or 8 meV in the second, and that gain is counted. One that runs out of steps may have up to 50 meV left. The size correction (after Kumagai and Oba) uses a static permittivity of 14 to 29 by axis.", "Only the nearest neighbours are listed, so longer bonds may be left out.", "The remaining notes are on the crystal's structure and ground state.", "With spin–orbit coupling a gap in r²SCAN is usually too narrow, so it needn't be nearer the real one than the gap without."], "caution": "Some of these results are doubtful; see the notes after them.", "structure": {"cell": {"a": 8.073, "b": 3.593, "c": 10.081, "beta": 110.19}, "sites": [["Tl", "2e", 0.2228, 0.25, 0.2556], ["Al", "2e", 0.6257, 0.25, 0.1481], ["Ge", "2e", 0.1456, 0.25, 0.5592], ["S", "2e", 0.152, 0.25, 0.7917], ["S", "2e", 0.5937, 0.25, 0.9055], ["S", "2e", 0.6422, 0.25, 0.3962]], "relaxed_in": "r²SCAN", "starting_structure": "a calculated one from the Open Quantum Materials Database"}, "values": {"host_band_gap_eV": 1.11, "stable_charges": null, "transition_levels": [{"charges": "0/-1", "above_valence_band_eV": null, "below_conduction_band_eV": null}], "formation_energy_with_fermi_level_at_valence_band_top_eV": {"0": null, "-1": 1.26}, "formation_energy_with_fermi_level_in_mid_gap_eV": 0.7, "growth_for_these_energies": {"favours_the_defect": "most", "chemical_potentials_from_elements_at_0_K_eV": {"Ga": -1.32, "Ge": 0.0}, "in_equilibrium_with": ["the phases into which the crystal would decompose, in its place", "elemental Ge", "solid Tl₃Al₇S₁₂ from the Materials Project", "solid TlAlS₂ from the Materials Project", "solid Tl₂Ge₂S₅ from the Materials Project", "solid TlGaGeS₄ (structure by analogy)"]}, "unpaired_electrons": {"0": 1, "-1": 0}}, "ground_state": {"method": "r²SCAN", "program": "our DFT code", "energy_above_hull_meV_per_atom": 59, "magnetic_order": "none"}, "notes_on_the_results": {"notes": ["Aligned by the mean electrostatic potential, HSE06's valence-band top lies 0.13 eV below r²SCAN's, and its conduction-band bottom 0.08 eV above r²SCAN's, whose gap is 0.90 eV with the supercell's settings. These values leave out spin–orbit coupling, which narrows the ground state's gap by 0.20 eV. Unless it is said below, a deep level stays put while those edges move, so its depth changes by that edge's shift.", "At a charge of −1, it has 3 S at 2.37 to 2.46 Å and 2 Ge at 2.78 Å, where Ge had 3 S at 2.33 to 2.42 Å and 2 Ge at 2.87 Å. At a charge of +1, it has 3 S at 2.27 to 2.38 Å, where Ge had 3 S at 2.33 to 2.42 Å, and lies 0.3 Å off the site.", "These energies put the crystal 59 meV per atom above its competing phases of other formulas, so it is taken as level with them, which narrows the chemical potentials' range or fixes them.", "The following capture's numbers are only for information, and aren't settled, since the energy of one of its two charges isn't. At a charge of 0 the defect can capture an electron from the conduction-band bottom, which frees 0.84 eV. The atoms then move, by 2.7 amu^½ Å in mass-weighted distance, and give 0.31 eV to phonons, so the emission peaks at 0.53 eV. Of that relaxation, 0.15 eV is the correction for the cell's size, mostly for the ions' polarisation beyond it. The motion and its forces are only those within the cell. By the forces that set off that motion, the phonons' mean energy is 28 meV, and so the Huang–Rhys factor is 11. That makes the band 0.22 eV wide at half its height in the cold, and 0.31 eV at 300 K. The two states' parabolas cross 0.22 eV up, which is the classical barrier to capture without light. Any error in HSE06's gap passes into these energies. This capture is at the level (0/−1), 0.27 eV above the valence-band top and 0.84 eV below the conduction-band bottom. That isn't among the levels above, since the state at a charge of 0 misses being stable by 0.12 eV where it comes nearest. In that state, with one unpaired electron and 52% of the atoms' spin on one Ga, two S and two Ge, it has 3 S at 2.33 to 2.42 Å and 2 Ge at 2.80 Å, where Ge had 3 S at 2.33 to 2.42 Å and 2 Ge at 2.87 Å.", "The charge 0 misses being stable by 0.12 eV. But its hole is taken to move with the valence-band top from r²SCAN to HSE06, which adds 0.14 eV, while those at +1 aren't, in much the same structure. So it may be stable, and its energy and levels aren't settled. Whether a charge more positive than 0 is stable isn't known, since that turns on an energy that this method can't give.", "These numbers aren't settled, and are only for information. The charges that came out stable are +1 and −1. With the Fermi level at the valence-band top, the formation energy came out at 0.49 eV at a charge of +1 and 0.99 eV at 0. Counted from the valence-band top, the runs put the level (+1/−1) at 0.39 eV.", "No growth is in equilibrium with so unstable a crystal. Its own atoms' chemical potentials are on average 0.06 eV higher than those that are used, and one element's may be many times that, which would shift the formation energies, but not the levels.", "The remaining notes are on the crystal's structure and ground state.", "Without spin–orbit coupling, a narrow gap in r²SCAN of a compound of Sb, Te, Hg or Tl can be too wide as well as too narrow."], "on_the_method": {"known_error": "Twenty donors' levels were 0.15 eV from measured ones on average, but the seven deeper than 0.1 eV were 0.4 off and the worst 1.4; formation energies were 0.5 eV off for Schottky and Frenkel pairs, nearly all in halides, and a like calculation of neutral oxygen vacancies was 0.8 eV off."}}, "run_times": {"this_property": ["Our DFT code, r²SCAN single point, 2 runs (12 atoms): 10 s (40 k-points) and 19 s (144 k-points) on 4 vCPUs (Intel Xeon).", "Our DFT code, HSE06 single point with band energies (12 atoms, 70 k-points, bands at 5 k-points): 5.9 min on 16 vCPUs (Intel Xeon).", "Our DFT code, r²SCAN single point with band energies (12 atoms, 70 k-points, bands at 4 k-points): 11 s on 4 vCPUs (Intel Xeon).", "Our DFT code, r²SCAN DFPT Γ-point phonons, permittivity and Born charges with their ground state (12 atoms, 72 k-points, further k-points of its own for the field's response): 58 s on 16 vCPUs (AMD EPYC).", "Our DFT code, r²SCAN DFPT Γ-point phonons with their ground state (12 atoms, 336 k-points): 74 s on 16 vCPUs (Intel Xeon).", "pydefect, finite-size charge corrections, 10 runs: 1 to 2 s each on 4 vCPUs (AMD EPYC), summing to 19 s.", "Its runs, timed or not, include those on the perfect crystal, and any on an element, but not those behind its hull of competing phases."]}}